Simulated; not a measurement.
{"formula": "Ca2Rh12Si7", "space_group": "P-3", "property": "plasma frequency and Fermi velocity", "method": {"name": "r²SCAN", "program": "The DFT code and BoltzTraP2 26.3.1", "known_error": "In our tests on 28 metals, its plasma frequencies missed the measured ones by 13% in the median and were mostly too high, most of all in the magnets Fe and FeSn, at 1.7 and 2.6 times the measured."}, "notes": ["BoltzTraP2 interpolated the bands from 2844 irreducible k-points. The sums over the Fermi surface are at 300 K, without spin–orbit coupling. The plasma frequency is Drude's, unscreened. All electrons are taken to have one mean free path λ, which isn't calculated. Correlations that make electrons heavier are left out."], "caution": "The crystal's structure or ground state is in some doubt; see the notes after the results.", "values": {"plasma_frequency_eV": 2.82, "rms_fermi_velocity_1e5_m_per_s": 3.28, "resistivity_times_mean_free_path_1e-16_ohm_m2": 21.3, "lowest_plasma_frequency_eV": 2.58, "highest_plasma_frequency_eV": 3.25, "resistivity_times_mean_free_path_along_best_axis_1e-16_ohm_m2": 15.6, "resistivity_times_mean_free_path_along_worst_axis_1e-16_ohm_m2": 26.1}, "structure": {"cell": {"a": 9.674, "c": 3.837}, "sites": [["Ca", "2d", "1/3", "2/3", 0.2491], ["Rh", "6g", 0.0612, 0.4417, 0.7484], ["Rh", "6g", 0.1182, 0.2597, 0.245], ["Si", "1a", 0, 0, 0], ["Si", "6g", 0.108, 0.7091, 0.7494]], "relaxed_in": "r²SCAN", "starting_structure": "a calculated one from the Alexandria database"}, "ground_state": {"method": "r²SCAN", "program": "dft", "energy_above_hull_meV_per_atom": 7, "magnetic_order": "none"}, "notes_on_the_results": {"notes": ["The plasma frequency is 2.58 eV in the ab plane and 3.25 along c, with a root mean square of 2.82. On their own k-mesh, these sums have 0.42 states per eV and atom at the Fermi level.", "The resistivity times λ is 26.1 × 10⁻¹⁶ Ω m² in the ab plane and 15.6 along c, with a harmonic mean of 21.3.", "The remaining notes are on the crystal's structure and ground state.", "The crystal lies 7 meV per atom above another structure of this formula, one built by analogy with a form of Ca₂Rh₁₂As₇, in space group P-6."]}, "run_times": {"this_property": ["r²SCAN single point with band energies, 14 runs (21 atoms, 160 k-points): from 12 s (bands at 128 k-points) to 2.3 min (bands at 320 k-points) on 16 vCPUs, summing to 13 min.", "BoltzTraP2, band interpolation and Boltzmann transport, 5 runs (21 atoms, 8 bands): from 2 s (55 irreducible k-points) to 39 s (2,844 irreducible k-points) on 4 vCPUs (AMD EPYC), summing to 51 s.", "Together these used 3.4 vCPU-hours."]}}